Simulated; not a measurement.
{"formula": "La6Rh3Pd", "space_group": "P2_1/m", "property": "Bader charges", "method": {"name": "r²SCAN, with Bader's analysis of the density", "program": "our DFT code", "known_error": "In our tests on over 100 crystals, our DFT code's and VASP's mean charges of an element differed by 0.01 e in the median, and by about 0.3 e at most, in perchlorates, where our DFT code's match a calculation with all the electrons."}, "notes": ["Sites are numbered by element in the order of the structure's list, and are given only where an element's atoms differ by 0.05 e or more.", "A Bader charge is not an oxidation state: in a salt it's usually smaller, and in an alloy it also counts how the atoms share the space.", "Our own script averages the atoms' charges, and gives any maximum of the density on a bond between two like atoms of a non-metal or metalloid to those atoms.", "Electrons between the atoms, as in an electride, count as an atom's unless the density has a maximum there."], "values": {"mean_charges_e": {"La": 1.19, "Rh": -1.83, "Pd": -1.62}, "charges_of_unlike_sites_e": {"La1": 1.28, "La2": 1.23, "La3": 1.23, "La4": 1.23, "La5": 1.13, "La6": 1.03}, "mean_basin_volumes_Å3": {"La": 26.8, "Rh": 32.4, "Pd": 33.8}}, "structure": {"cell": {"a": 12.061, "b": 4.185, "c": 12.397, "beta": 111.08}, "sites": [["La", "2e", 0.0517, 0.25, 0.3928], ["La", "2e", 0.2369, 0.25, 0.7698], ["La", "2e", 0.4034, 0.25, 0.5672], ["La", "2e", 0.4425, 0.25, 0.1041], ["La", "2e", 0.744, 0.25, 0.7335], ["La", "2e", 0.9044, 0.25, 0.0577], ["Rh", "2e", -0.0016, 0.25, 0.7861], ["Rh", "2e", 0.4184, 0.25, 0.3392], ["Rh", "2e", 0.6688, 0.25, 0.0568], ["Pd", "2e", 0.8072, 0.25, 0.4353]], "relaxed_in": "r²SCAN", "starting_structure": "a calculated one from the Alexandria database"}, "ground_state": {"method": "r²SCAN", "program": "our DFT code", "energy_above_hull_meV_per_atom": 21, "magnetic_order": "none"}, "run_times": {"this_property": ["Our DFT code, r²SCAN single point with Bader charges (20 atoms, 144 k-points): 54 s on 16 vCPUs (Intel Xeon)."]}}